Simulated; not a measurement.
{"material": "amorphous Ge₂₅In₁₆Sb₁₁Se₄₈", "family": "infrared chalcogenide glasses", "design": {"base": "Se", "second": "Ge", "second_percent": 25, "third": "In", "third_percent": 16, "fourth": "Sb", "fourth_percent": 11}, "nominal_atomic_percent": {"Ge": 25.0, "In": 16.0, "Sb": 11.0, "Se": 48.0}, "method": "One cell of this glass, which learned potentials quenched from the melt and DFT then relaxed. One cell's values scatter about the glass's. The melts were cooled under a load, which was chosen to bring six trial glasses near their measured densities. So fast a quench leaves more disorder than a real glass has, and the composition may really crystallise or unmix. VASP then calculated the cells in r²SCAN+rVV10 at one k-point, without spin. A cell counts as relaxed if no force is over 0.15 eV/Å. A learned potential proposes how the ions follow a strain or a field, and directions in which it slides are pinned. That can leave one cell's modulus a fifth too high. The moduli are Voigt's averages, an upper bound. Neighbours are counted within 0.4 Å of the sum of their covalent radii but not across four-membered rings, and their means are over the atoms. The mean bond length averages each kind of bond's median. The formation energy is from the elements' crystals and molecules, whose runs had their own cutoff and k-meshes, with no correction. The electrons' responses are plain r²SCAN's. The spectrum is of independent electrons on a finer mesh, with the empty bands raised by HSE06's shift. Tauc's line is fitted where α is 100,000 to 400,000 per cm. The index is at 1550 nm, from that spectrum alone. The index leaves out the defects' absorption, below the Tauc gap or under 0.25 eV in r²SCAN. A nearly gapless cell's index can be a fifth from the others'.", "check_against_measurements": {"summary": "Against measurements on chalcogenide films and glasses, this method's mean error, and its root-mean-square error in a change, were: density 3% low and 4% (32 cases, and 1 with no value); Young's modulus 14% low and 20% (32 cases); index 7% high and 11% (18 cases); dielectric constant κ 4% high and 24% (8 cases, and 2 with no value); Tauc gap 22% low and 29% (27 cases). Over amorphous materials of all sorts, they were 1% high and 2% for 50 bond lengths, and 1% high and 13% for 53 coordination numbers. Between like materials the Tauc gap did no better than predicting no change. There were too few cases to judge dielectric constant κ. No formation energy or thermal conductivity was compared.", "properties": {"density": {"bar": "met", "least_change_taken_as_resolved": "10%"}, "Young's modulus": {"bar": "missed, with an error in a change of 20%, against a bar of 13% and 44% for predicting no change", "least_change_taken_as_resolved": "22%"}, "refractive index": {"bar": "missed, with an error in a change of 11%, against a bar of 3.5% and 22% for predicting no change", "least_change_taken_as_resolved": "13%"}, "mean bond length": {"bar": "missed, with an error in a change of 2.7% among films, against a bar of 2% and 22% for predicting no change", "least_change_taken_as_resolved": "4%"}, "mean coordination number": {"bar": "missed, with an error in a change of 13% (15% among films), against a bar of 10% and 69% for predicting no change", "least_change_taken_as_resolved": "17%"}}, "failed": {"Tauc gap, between like materials": "an error in a change of 29%, against a bar of 9% and 24% for predicting no change"}}, "atoms_in_the_cell": {"Ge": 24, "In": 15, "Sb": 11, "Se": 46}, "density_g_per_cm3": 5.321, "youngs_modulus_gpa": 28.654, "mean_coordination": 3.312, "mean_bond_length_angstrom": 2.634, "formation_energy_ev_per_atom": -0.257, "bulk_modulus_gpa": 25.855, "shear_modulus_gpa": 10.893, "failures": [], "structure_from_the_learned_potential": {"cubic_cell_side_angstrom": 13.887, "positions_angstrom": {"Ge": [[8.827, 2.499, 3.902], [12.792, 9.364, 2.248], [4.513, 9.232, 9.865], [7.136, 5.145, 1.706], [11.802, 6.077, 11.555], [13.697, 5.306, 10.098], [3.739, 12.02, 7.708], [6.88, 10.145, 9.961], [9.762, 5.453, 7.969], [0.912, 4.582, 13.313], [1.402, 2.028, 2.137], [3.34, 11.141, 0.75], [2.544, 11.249, 9.883], [0.982, 10.018, 0.764], [13.407, 13.82, 10.616], [11.367, 11.537, 2.23], [8.202, 13.058, 7.836], [3.565, 2.357, 0.922], [1.797, 5.325, 7.615], [11.11, 9.569, 6.02], [13.817, 11.744, 13.116], [8.96, 5.574, 12.887], [9.455, 7.335, 9.58], [13.41, 6.658, 13.376]], "In": [[7.273, 12.079, 1.63], [1.087, 5.754, 3.236], [4.36, 0.501, 13.115], [7.202, 7.467, 6.529], [10.571, 1.648, 7.297], [12.105, 0.848, 0.561], [0.98, 11.675, 5.257], [4.945, 5.262, 10.23], [3.71, 8.689, 5.98], [10.312, 9.306, 13.34], [4.426, 12.106, 4.337], [6.351, 8.736, 13.3], [2.695, 2.244, 9.74], [8.569, 2.114, 0.475], [13.041, 1.767, 4.619]], "Sb": [[5.234, 4.947, 3.597], [8.503, 11.663, 5.519], [7.767, 2.548, 9.833], [8.86, 0.128, 11.215], [3.521, 6.477, 1.871], [3.528, 4.682, 13.54], [11.581, 8.546, 10.51], [13.859, 13.733, 2.735], [11.664, 6.176, 6.235], [12.537, 12.337, 6.815], [12.486, 6.709, 1.985]], "Se": [[6.91, 13.236, 4.006], [1.407, 3.269, 4.25], [7.654, 4.957, 7.058], [5.488, 10.788, 6.477], [10.634, 13.252, 5.242], [1.707, 6.778, 5.748], [5.795, 7.866, 4.427], [3.398, 3.617, 7.619], [11.438, 12.015, 13.634], [6.629, 12.547, 9.539], [13.503, 3.321, 1.04], [3.829, 11.934, 12.42], [4.84, 7.478, 8.171], [9.802, 0.765, 2.331], [13.19, 0.997, 7.162], [7.935, 10.441, 12.121], [3.527, 13.116, 2.041], [6.868, 3.994, 13.442], [9.188, 10.327, 1.985], [8.443, 9.202, 8.27], [4.958, 1.874, 10.917], [0.54, 0.185, 12.969], [1.626, 13.812, 9.353], [13.477, 4.35, 7.868], [13.217, 9.251, 4.63], [13.639, 11.287, 10.792], [12.414, 8.234, 7.79], [10.894, 3.253, 5.139], [8.042, 7.239, 0.817], [9.727, 7.71, 5.098], [10.355, 3.495, 9.289], [10.515, 1.98, 12.535], [1.79, 6.612, 9.631], [2.662, 10.106, 3.92], [5.423, 10.074, 1.525], [5.166, 2.402, 2.664], [6.968, 0.029, 13.693], [7.677, 1.485, 7.364], [4.387, 7.929, 11.91], [0.578, 3.263, 11.233], [9.316, 4.32, 2.239], [1.163, 8.362, 12.928], [1.848, 10.242, 7.522], [7.717, 6.589, 11.011], [10.304, 13.31, 9.026], [2.991, 13.593, 5.963]]}}, "structure_relaxed_by_dft": {"cubic_cell_side_angstrom": 13.809, "positions_angstrom": {"Ge": [[8.571, 2.559, 3.973], [12.782, 9.337, 2.137], [4.529, 9.203, 9.774], [7.061, 5.33, 1.72], [11.631, 5.751, 11.473], [13.609, 5.22, 10.003], [3.643, 12.051, 7.68], [6.946, 9.979, 9.923], [9.766, 5.364, 7.826], [0.864, 4.468, 13.252], [1.41, 1.947, 2.217], [3.445, 10.976, 0.63], [2.295, 11.223, 9.917], [1.048, 9.876, 0.65], [13.317, 0.076, 10.544], [11.394, 11.519, 2.215], [8.031, 12.944, 7.889], [3.538, 2.423, 0.967], [1.874, 5.258, 7.567], [11.085, 9.436, 5.781], [13.756, 11.639, 12.963], [8.887, 5.646, 12.749], [9.494, 7.262, 9.456], [13.226, 6.477, 13.254]], "In": [[7.827, 12.619, 1.92], [0.994, 5.623, 3.185], [4.259, 0.432, 13.189], [7.176, 7.397, 6.491], [10.426, 1.541, 7.204], [12.02, 0.776, 0.47], [0.93, 11.688, 5.068], [4.762, 5.349, 10.412], [3.677, 8.65, 6.014], [10.417, 9.096, 13.208], [4.408, 11.979, 4.252], [6.395, 8.842, 13.301], [2.798, 2.23, 9.731], [8.51, 2.283, 0.441], [12.864, 1.533, 4.533]], "Sb": [[5.166, 5.12, 3.643], [8.256, 11.504, 5.588], [7.669, 2.535, 9.85], [8.755, 0.108, 11.21], [3.389, 6.566, 1.894], [3.45, 4.739, 13.509], [11.602, 8.297, 10.58], [0.081, 13.437, 2.672], [11.653, 6.092, 6.047], [12.414, 12.168, 6.769], [12.344, 6.696, 1.953]], "Se": [[6.768, 13.29, 4.262], [1.31, 3.166, 4.321], [7.659, 4.859, 6.89], [5.448, 10.742, 6.537], [10.438, 13.141, 5.274], [1.806, 6.658, 5.684], [5.8, 7.904, 4.381], [3.507, 3.572, 7.603], [11.354, 11.834, 13.5], [6.532, 12.409, 9.657], [13.421, 3.264, 1.131], [4.008, 11.8, 12.253], [4.874, 7.359, 8.119], [9.66, 0.829, 2.365], [13.07, 0.894, 7.14], [8.112, 10.354, 12.027], [3.38, 12.968, 1.92], [6.788, 4.188, 13.351], [9.16, 10.418, 2.211], [8.508, 9.157, 8.135], [4.995, 1.858, 11.0], [0.626, 0.151, 12.866], [1.65, 13.731, 9.291], [13.484, 4.272, 7.761], [13.264, 9.142, 4.489], [13.406, 11.289, 10.603], [12.341, 8.132, 7.576], [10.778, 3.158, 5.055], [8.138, 7.361, 0.848], [9.687, 7.541, 4.905], [10.311, 3.412, 9.165], [10.368, 2.063, 12.363], [1.801, 6.554, 9.587], [2.692, 10.001, 3.883], [5.493, 10.17, 1.552], [5.203, 2.53, 2.647], [6.941, 0.15, 13.67], [7.517, 1.465, 7.393], [4.353, 8.043, 11.957], [0.618, 3.156, 11.15], [9.178, 4.331, 2.263], [0.903, 8.285, 12.644], [1.787, 10.265, 7.462], [7.652, 6.579, 10.82], [10.173, 13.186, 9.022], [2.939, 13.536, 5.806]]}}, "run_times": ["melt and quench on a learned NEP in LAMMPS, and an anneal on PET-MAD-S 1.6, 6 runs (96 to 104 atoms): 774 to 1,255 s each on 4 vCPUs (AMD EPYC, Intel Xeon).", "r²SCAN+rVV10 relaxation in VASP, 6 runs (96 to 104 atoms): 270 to 1,369 s each on 16 vCPUs (AMD EPYC, Intel Xeon).", "r²SCAN response to a field in VASP, 4 runs (96 to 104 atoms): 1,604 to 2,957 s each on 16 vCPUs (AMD EPYC, Intel Xeon).", "r²SCAN+rVV10 force constants in VASP, 4 runs (96 to 104 atoms): 416 to 665 s each on 16 vCPUs (AMD EPYC, Intel Xeon).", "r²SCAN+rVV10 elastic constants in VASP, 6 runs (96 to 104 atoms): 546 to 1,120 s each on 16 vCPUs (AMD EPYC, Intel Xeon).", "HSE06 levels in VASP, 4 runs (96 to 104 atoms): 100 to 249 s each on 16 vCPUs (AMD EPYC, Intel Xeon).", "r²SCAN optical spectrum in VASP, 4 runs (96 to 104 atoms): 271 to 400 s each on 16 vCPUs (AMD EPYC, Intel Xeon)."]}